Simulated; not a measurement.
{"formula": "Ca2ScPt4Ga3", "space_group": "P-4m2", "property": "Bader charges", "method": {"name": "r²SCAN, with Bader's analysis of the density", "program": "our DFT code", "known_error": "In our tests on over 100 crystals, our DFT code's and VASP's mean charges of an element differed by 0.01 e in the median, and by about 0.3 e at most, in perchlorates, where our DFT code's match a calculation with all the electrons."}, "notes": ["Sites are numbered by element in the order of the structure's list, and are given only where an element's atoms differ by 0.05 e or more.", "A Bader charge is not an oxidation state: in a salt it's usually smaller, and in an alloy it also counts how the atoms share the space.", "Our own script averages the atoms' charges, and gives any maximum of the density on a bond between two like atoms of a non-metal or metalloid to those atoms.", "Electrons between the atoms, as in an electride, count as an atom's unless the density has a maximum there.", "The values leave out spin–orbit coupling."], "values": {"mean_charges_e": {"Ca": 1.45, "Sc": 1.59, "Pt": -1.36, "Ga": 0.32}, "charges_of_unlike_sites_e": {"Pt1": -0.91, "Pt2": -0.93, "Pt3": -1.79, "Ga1": 0.15, "Ga2": 0.4}, "mean_basin_volumes_Å3": {"Ca": 13.7, "Sc": 11.0, "Pt": 26.7, "Ga": 15.7}}, "structure": {"cell": {"a": 4.139, "c": 11.218}, "sites": [["Ca", "2g", 0, 0.5, 0.2637], ["Sc", "1a", 0, 0, 0], ["Pt", "1c", 0.5, 0.5, 0.5], ["Pt", "1d", 0, 0, 0.5], ["Pt", "2g", 0, 0.5, 0.8523], ["Ga", "1b", 0.5, 0.5, 0], ["Ga", "2g", 0, 0.5, 0.6293]], "relaxed_in": "r²SCAN", "starting_structure": "a calculated one from the Alexandria database"}, "ground_state": {"method": "r²SCAN", "program": "our DFT code", "energy_above_hull_meV_per_atom": 31, "magnetic_order": "none"}, "run_times": {"this_property": ["Our DFT code, r²SCAN single point with Bader charges (10 atoms, 432 k-points): 43 s on 4 vCPUs (Intel Xeon)."]}}